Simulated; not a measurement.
{"material": "amorphous Si₃₆Al₃₅Hf₂₉ oxide", "nominal_atomic_percent": {"Al": 12.39, "Hf": 10.27, "O": 64.6, "Si": 12.74}, "how_its_cells_were_made": "The learned potential PET-MAD-S 1.6 cooled 6 melts of about 98 atoms (starting temperature 4200 to 4500 K) at 92 to 98 K/ps, with its pressure corrected to DFT's, to 45% of their starting temperature, and then to 300 K in a few ps. VASP, in r²SCAN+rVV10 without spin, then relaxed each glass's atoms and volume at 0 K. Springs kept the hot anions from pairing. So fast a quench leaves more disorder than a real glass has, and the composition may really crystallise or unmix.", "cell": "Number 3 of 6. One cell's values scatter about the glass's.", "atoms_in_the_cell": {"Al": 12, "Hf": 10, "O": 64, "Si": 13}, "structure": {"method": "A learned potential's quench, last relaxed in r²SCAN+rVV10 by our DFT code.", "cubic_cell_side_angstrom": 10.697, "positions_angstrom": {"Al": [[8.74, 0.11, 8.8], [6.51, 5.3, 6.85], [9.15, 2.08, 2.61], [9.58, 9.63, 1.9], [6.78, 3.72, 3.9], [2.66, 0.25, 7.96], [7.19, 6.57, 3.99], [7.27, 5.6, 10.23], [1.22, 3.03, 1.83], [0.5, 9.76, 9.84], [9.07, 2.9, 10.66], [5.27, 5.53, 1.85]], "Hf": [[6.96, 2.27, 7.15], [9.34, 0.29, 5.12], [5.41, 0.91, 4.63], [6.84, 8.58, 10.54], [2.39, 9.48, 4.79], [3.76, 2.93, 7.23], [0.11, 1.95, 7.8], [1.6, 1.92, 4.76], [9.47, 3.83, 5.34], [3.67, 8.25, 8.47]], "O": [[9.67, 0.32, 7.15], [8.08, 5.8, 7.4], [10.17, 2.13, 4.23], [7.3, 4.15, 5.57], [0.54, 3.01, 6.1], [3.36, 4.45, 8.92], [5.49, 2.61, 3.78], [2.36, 5.85, 4.95], [5.98, 5.49, 8.93], [1.53, 8.34, 9.34], [5.81, 8.75, 8.7], [3.94, 5.18, 3.0], [10.58, 5.41, 5.87], [1.79, 6.71, 7.33], [3.52, 1.77, 8.98], [6.53, 5.24, 3.06], [9.52, 9.47, 9.62], [7.91, 9.07, 1.59], [10.28, 8.29, 2.72], [1.65, 3.77, 3.39], [2.82, 9.49, 6.94], [8.01, 8.43, 7.38], [6.39, 7.97, 3.44], [9.2, 0.33, 2.87], [9.03, 9.09, 4.89], [0.97, 3.37, 8.86], [8.91, 6.56, 4.22], [8.4, 3.43, 3.43], [2.21, 9.55, 2.78], [2.23, 1.54, 6.83], [2.08, 3.75, 0.54], [1.13, 0.34, 8.84], [0.63, 7.77, 5.08], [6.17, 6.53, 5.5], [7.44, 1.21, 5.35], [4.83, 4.62, 0.42], [3.37, 0.54, 4.59], [5.23, 1.2, 0.31], [0.42, 10.17, 0.93], [7.79, 2.03, 0.95], [6.39, 6.59, 0.76], [3.76, 10.13, 9.28], [4.46, 7.15, 7.04], [7.33, 10.6, 10.16], [10.23, 2.8, 1.35], [9.46, 1.67, 9.43], [3.86, 6.81, 9.81], [10.17, 7.16, 8.16], [5.45, 9.04, 1.14], [8.04, 7.12, 9.65], [8.94, 2.88, 7.05], [5.52, 3.86, 7.18], [1.17, 5.78, 9.78], [6.19, 10.56, 3.17], [6.79, 2.28, 9.17], [0.76, 0.04, 5.03], [5.82, 9.21, 6.05], [7.21, 0.14, 7.7], [3.91, 8.17, 4.64], [3.25, 3.47, 5.26], [5.04, 1.48, 6.64], [8.5, 4.46, 10.36], [2.77, 0.5, 0.63], [1.5, 1.41, 2.57]], "Si": [[4.55, 5.35, 9.72], [1.87, 4.3, 9.76], [0.94, 6.95, 8.72], [6.76, 1.39, 10.53], [5.05, 7.76, 5.67], [1.77, 10.7, 1.79], [2.92, 4.62, 4.07], [3.89, 0.78, 10.23], [8.59, 7.11, 8.11], [6.68, 9.34, 7.43], [9.86, 7.88, 4.21], [6.43, 9.19, 2.43], [1.14, 6.37, 5.84]]}}, "density": {"method": "The volume that VASP's r²SCAN+rVV10 gave after the learned potential's quench.", "known_error": "It was 4% from the measured density (root mean square) in 45 oxide glasses and dense films.", "g_per_cm3": 4.75}, "thermal_conductivity": {"method": "Calculated by the harmonic theory of Allen and Feldman, in r²SCAN+rVV10 without spin, by our plane-wave PAW DFT code. That relaxed the cell's atoms again at its volume, to 0.003 eV/Å, and found its force constants by perturbation theory, at 500 eV and Γ. They were interpolated to 4×4×4 wavevectors, with the long-ranged forces of the Born charges. A mode's diffusivity sums its couplings to the others by the heat flux, and we gave that sum's delta function a Gaussian's standard deviation of 1.4 meV, which is four spacings of the lower half of the modes. The modes have Bose–Einstein statistics, and the structure is frozen at every temperature. Anharmonicity, the long free paths of sound waves, any electrons' heat and a film's interfaces are left out.", "known_error": "It usually reads low, and it failed its check on films. For about 55 bulk oxide glasses at room temperature, it gave a median 0.8 of the measured value, and 0.65 to 1.1 for eight in ten. About a quarter of those were measured as diffusivities, which we multiplied by our own heat capacities. For 19 oxide and nitride films the median was 0.8 too, but that range was 0.5 to 1.6, and it predicted the changes between one laboratory's films no better than assuming none. In–Zn and In–Ga–Zn oxides read 0.45 to 0.75, and no oxide of Hf or Zr could be checked. Other temperatures are nearly unchecked, and the cold values can be much lower still, as Si₃N₄'s was at 100 K.", "at_300_k_w_per_m_k": 0.822, "along_x_y_and_z_at_300_k_w_per_m_k": [0.885, 0.748, 0.833], "by_temperature_w_per_m_k": {"100 K": 0.361, "150 K": 0.532, "200 K": 0.66, "250 K": 0.753, "300 K": 0.822, "400 K": 0.913, "500 K": 0.967, "600 K": 1.0}}, "dielectric_response": {"method": "Perturbation theory in r²SCAN+rVV10 by our DFT code, on a shifted 2×2×2 mesh, with the ions' part from the harmonic modes at Γ. One soft mode can dominate that part in a cell.", "known_error": "These weren't themselves checked against measurements. In 356 oxide cells both constants were a median 2% above those of a method in VASP, whose static constant erred by about 25% against measured oxides. That one was 1.6 to 1.8 times too high for five of nine films with much La or Zr, and only 0.4 to 0.6 of the four highest measured constants, those of Nb₂O₅, SrTa₂O₆, LaLuO₃ and a bismuth borate.", "electronic_dielectric_constant": 3.0, "static_dielectric_constant": 9.42, "mean_born_charges_e": {"Al": 2.83, "Hf": 4.58, "O": -1.94, "Si": 3.4}}, "run_times": ["r²SCAN+rVV10 relaxation, perturbation theory with a field and Allen–Feldman sums in our DFT code (99 atoms): 550 s on 16 vCPUs (AMD EPYC)."]}